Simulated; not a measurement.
{"formula": "BeO", "space_group": "P6_3mc", "property": "a dopant's or impurity's charge states, levels and formation energy", "of": {"defect": "interstitial H"}, "series": ["Guests between the atoms in BeO (P6_3mc)", "H between the atoms in different crystals"], "results": {"r²SCAN": {"method": {"name": "r²SCAN supercell at one k-point, searched from several starting structures in PBEsol, corrected for its size, and set against HSE06's band edges, with the energies of the states that are stable or nearly so from a larger supercell of 224 atoms", "program": "VASP 6.6.1 for the supercells and the alignment of the band edges, and our DFT code for the host's permittivities, gap in HSE06 and competing phases, with our own scripts for the search, the relaxations and the size correction", "known_error": "As it's run here, 10 levels of interstitial hydrogen were 0.07 eV from measured ones on average, or 25% of their mean depth, and mostly too deep. The tests of the method as it's run here weren't blind: the calculation, and our rules for which values count, were refined after results on those cases had been seen, though nothing was fitted to them. With earlier builds and no larger supercell, a blind test passed our mark on hydrogen in eight semiconductors, whose depths were 0.07 eV from measured ones on average (17% of the mean depth). In wide gaps hydrogen came out deep where a shallow state is also seen. Formation energies were checked only for 8 interstitial 3d metals in Si, and were 0.43 eV (16%) from measured ones on average, and mostly too low.", "formation_energies": "They are VASP's, all lowered by 0.04 eV, which is our DFT code's difference from it on single points at a charge of +1, each with its own elements. That is because VASP's PAW files here are lighter."}, "values": {"host_band_gap_in_HSE06_eV": 9.56, "stable_charges": [1, -1], "transition_levels": [{"charges": "+1/-1", "above_valence_band_eV": 5.54, "below_conduction_band_eV": 4.03}], "formation_energy_with_fermi_level_at_valence_band_top_eV": {"+1": -1.29, "0": 4.86, "-1": 9.79}, "formation_energy_with_fermi_level_in_mid_gap_eV": 3.5, "growth_for_these_energies": {"favours_the_defect": "most", "chemical_potentials_from_elements_at_0_K_eV": {"H": -0.71}, "in_equilibrium_with": ["H₂ gas at 1000 K and 1 bar"]}}, "bader_charges": {"method": "Bader's partition of r²SCAN's density in our DFT code, on VASP's structures and spins, in units of e. They are usually much smaller than formal charges.", "by_the_cell's_charge": {"+1": {"guest": 0.57, "nearest_neighbours": [{"element": "O", "count": 1, "mean_charge": -1.5, "in_the_perfect_crystal": -1.76}]}, "−1": {"guest": -0.84, "nearest_neighbours": [{"element": "Be", "count": 3, "mean_charge": 1.75, "in_the_perfect_crystal": 1.76}]}}}, "second_code": {"method": "Our DFT code repeated the stable states in r²SCAN as single points on VASP's structures and spins, with its own PAW files and its own energies of the elements. It then searched each for a lower electronic state, with the spin free and the atoms held. The structures, the band edges, any change in a larger supercell and any hydrogen-like estimate are taken from the first calculation, so those aren't checked.", "levels_above_valence_band": {"(+1/−1)": {"VASP_eV": 5.54, "dft_eV": 5.54, "difference_as_percent_of_the_gap": 0.1}}, "formation_energy_from_the_elements_in_mid_gap": {"VASP_eV": 2.82, "dft_eV": 2.79, "difference_as_percent": -1.3}, "search_by_charge": {"+1": "It found no state more than 0.05 eV lower.", "−1": "It found no state more than 0.05 eV lower."}}, "g0w0": {"method": "Our DFT code ran G₀W₀ from r²SCAN, without spin–orbit coupling, on the host's own cell, with a k-mesh of 5×5×3, and on the defect's closed shells, with the supercell's 104 sites and one k-point. A closed shell's quasiparticle gives the level with the atoms held, and our own code corrects that for the cell's size, taking its charge as a point. VASP's energy of the relaxation that follows is added where an electron leaves, and subtracted where one arrives. A level that takes several electrons at once is the mean of its steps. These levels weren't converged in the cell's size or checked against measurements, and a d or f level can depend strongly on the functional from which G₀W₀ starts.", "host's_gap_eV": 11.27, "levels": {"(+1/−1)": {"r²SCAN's_level_as_percent_of_HSE06's_gap": 58, "G₀W₀'s_level_above_its_valence_band_eV": 6.42, "as_percent_of_its_gap": 57, "steps": [{"from_charge": 1, "to_charge": 0, "G₀W₀'s_level_with_the_atoms_held_eV": 10.89, "r²SCAN's_relaxation_energy_eV": 3.52}, {"from_charge": -1, "to_charge": 0, "G₀W₀'s_level_with_the_atoms_held_eV": 3.26, "r²SCAN's_relaxation_energy_eV": 2.25, "change_in_a_larger_supercell_eV": -0.03}]}}}}, "HSE06": {"method": {"name": "HSE06 supercell at one k-point, with the atoms relaxed from where r²SCAN left them after a search in PBEsol, and corrected for its size, with r²SCAN's changes of energy in a larger supercell of 224 atoms", "program": "Our DFT code, after the semilocal runs in VASP 6.6.1, with our own scripts for the search, the relaxations and the size correction", "known_error": "As it's run here, 10 levels of interstitial hydrogen were 0.06 eV from measured ones on average, or 23% of their mean depth. The tests of the method as it's run here weren't blind: the calculation, and our rules for which values count, were refined after results on those cases had been seen, though nothing was fitted to them. With an earlier build of VASP, no larger supercell and the atoms held, a blind test passed our mark on hydrogen in eight semiconductors, whose depths were 0.09 eV from measured ones on average (20% of the mean depth). In wide gaps hydrogen came out deep where a shallow state is also seen."}, "values": {"host_band_gap_eV": 9.56, "stable_charges": [1, -1], "transition_levels": [{"charges": "+1/-1", "above_valence_band_eV": 5.5, "below_conduction_band_eV": 4.06}]}}, "DD-RSH-CAM": {"method": {"name": "DD-RSH-CAM supercell at one k-point, with the atoms relaxed from where r²SCAN left them after a search in PBEsol, and corrected for its size, with r²SCAN's changes of energy in a larger supercell of 224 atoms", "program": "Our DFT code, after the semilocal runs in VASP 6.6.1, with our own scripts for the search, the relaxations and the size correction", "known_error": "As it's run here, 10 levels of interstitial hydrogen were 0.18 eV from measured ones on average, or 67% of their mean depth, and mostly too deep. We count that as a miss. The tests of the method as it's run here weren't blind: the calculation, and our rules for which values count, were refined after results on those cases had been seen, though nothing was fitted to them. With an earlier build of VASP, no larger supercell and the atoms held, a blind test passed our mark on hydrogen in eight semiconductors, whose depths were 0.13 eV from measured ones on average (29% of the mean depth). In wide gaps hydrogen came out deep where a shallow state is also seen."}, "values": {"host_band_gap_eV": 11.66, "stable_charges": [1, -1], "transition_levels": [{"charges": "+1/-1", "above_valence_band_eV": 7.02, "below_conduction_band_eV": 4.64}]}}}, "agreement": "The functionals r²SCAN, HSE06 and DD-RSH-CAM agree that this defect can turn positive (a donor level) or negative (an acceptor level), and that it is stable at a charge of +1 and −1. A level counts here however deep it is, and needn't dope the crystal. The one level that can be compared is (+1/−1): r²SCAN, HSE06 and DD-RSH-CAM put it 58%, 58% and 60% of the way up their gaps, and differ by 2% of the gap. These results aren't independent: the hybrids start from r²SCAN's structures and spins, or from each other's, and try no other charge, and r²SCAN takes HSE06's band edges.", "formation_energy_from_the_elements_in_mid_gap": {"about": "The guest comes from its element at 0 K, and any atom that it replaces returns to its own, so no compound limits their chemical potentials. The Fermi level is in the middle of HSE06's gap, and each method has its own lowest charge there. The elements have r²SCAN's structures and magnetic orders in each method, but for weak moments and moves worth under 0.05 eV, and any change that r²SCAN found in a larger supercell is added in each. Unless it's noted otherwise, the r²SCAN and rev-vdW-DF2 values are VASP's, shifted by our DFT code's difference from it on single points in r²SCAN. The HSE06 value comes from the same code and supercells as its levels, with no dispersion forces. The rev-vdW-DF2 value comes from single points in VASP on r²SCAN's structures and spins, at each charge within 0.5 eV of the lowest in r²SCAN. HSE06's and rev-vdW-DF2's formation energies haven't been checked against measurements.", "r²SCAN": {"program": "VASP, shifted towards our DFT code", "charge": 1, "energy_eV": 2.79}, "HSE06": {"program": "our DFT code", "charge": 1, "energy_eV": 2.74, "by_charge_with_fermi_level_at_valence_band_top_eV": {"+1": -2.04, "−1": 8.96}}, "rev-vdW-DF2": {"program": "VASP, shifted towards our DFT code", "charge": 1, "energy_eV": 2.91}, "agreement": {"on_the_sign": "they agree", "spread_eV": 0.17, "spread_as_percent_of_the_mean_size": 6}}, "explaining_quantities": {"about": "These are for the first supercell, and the charges that came out stable, except those whose energy is only an estimate. Each functional relaxes from the last one's structure, and stops once it's predicted to gain under 8 meV more (16 in r²SCAN, after its first step), so distances may be a few hundredths of an Å off its own minimum, or still the last one's. One k-point can split bonds that should be equal, by as much as 6% for a soft centre in a narrow gap, and so a splitting of that size doesn't show a real distortion. A guest's move off its site may be false too. Orbitals are Kohn–Sham ones at the supercell's one k-point, which misses the band edges, and count from that functional's own valence-band top with no correction for the cell's charge, so they aren't transition levels. The nearest atoms needn't all be bonded.", "host_band_edges_on_r²SCAN's_structure_with_the_mean_potentials_aligned": {"r²SCAN": {"valence_band_top_eV": 0.0, "conduction_band_bottom_eV": 8.57}, "HSE06": {"valence_band_top_eV": -0.89, "conduction_band_bottom_eV": 8.67}}, "host_static_permittivity_in_r²SCAN_principal_values": [6.7, 6.7, 7.5], "r²SCAN": {"moments_and_shares": "within VASP's atomic spheres", "by_charge": {"+1": {"nearest_atoms_Å": {"O": [0.96, 2.06], "Be": [1.78, 2.07]}, "largest_move_of_a_host_atom_Å": 0.88, "the_cell's_moment_μB": 0, "highest_filled_orbital": {"eV": -0.21, "percent_on_the_guest": 0}, "lowest_empty_orbital": {"eV": 8.58, "percent_on_the_guest": 12}}, "-1": {"nearest_atoms_Å": {"Be": [1.43, 1.43, 1.43], "O": [2.02]}, "largest_move_of_a_host_atom_Å": 0.2, "the_cell's_moment_μB": 0, "highest_filled_orbital": {"eV": 2.69, "percent_on_the_guest": 31}, "lowest_empty_orbital": {"eV": 9.16, "percent_on_the_guest": 0}}}}, "HSE06": {"moments_and_shares": "Hirshfeld's and Voronoi's, in our DFT code", "by_charge": {"+1": {"nearest_atoms_Å": {"O": [0.96, 2.08], "Be": [1.79, 2.07]}, "largest_move_of_a_host_atom_Å": 0.89, "the_cell's_moment_μB": 0, "highest_filled_orbital": {"eV": -0.23, "percent_on_the_guest": 0}, "lowest_empty_orbital": {"eV": 9.65, "percent_on_the_guest": 20}}, "-1": {"nearest_atoms_Å": {"Be": [1.43, 1.43, 1.43], "O": [2.0]}, "largest_move_of_a_host_atom_Å": 0.21, "the_cell's_moment_μB": 0, "highest_filled_orbital": {"eV": 2.83, "percent_on_the_guest": 40}, "lowest_empty_orbital": {"eV": 10.16, "percent_on_the_guest": 0}}}}, "DD-RSH-CAM": {"moments_and_shares": "Hirshfeld's and Voronoi's, in our DFT code", "by_charge": {"+1": {"nearest_atoms_Å": {"O": [0.94], "Be": [1.83, 2.06, 2.08]}, "largest_move_of_a_host_atom_Å": 0.89, "the_cell's_moment_μB": 0, "highest_filled_orbital": {"eV": -0.27, "percent_on_the_guest": 0}, "lowest_empty_orbital": {"eV": 11.91, "percent_on_the_guest": 14}}, "-1": {"nearest_atoms_Å": {"Be": [1.43, 1.43, 1.43], "O": [2.0]}, "largest_move_of_a_host_atom_Å": 0.21, "the_cell's_moment_μB": 0, "highest_filled_orbital": {"eV": 3.08, "percent_on_the_guest": 41}, "lowest_empty_orbital": {"eV": 12.32, "percent_on_the_guest": 0}}}}}, "structure": {"host": {"relaxed_in": "r²SCAN", "relaxed_by": "our DFT code", "cell": {"a": 2.691, "c": 4.371}, "sites": [["Be", "2b", "1/3", "2/3", 0], ["O", "2b", "1/3", "2/3", 0.3777]], "starting_structure": "a measured one from the Crystallography Open Database"}, "defect_in_r²SCAN": {"supercell_vectors_Å": [[6.727, 6.991, 0.0], [-2.691, 9.321, 0.0], [4.036, 2.33, 8.741]], "the_16_nearest_atoms_from_the_guest_by_charge_Å": {"+1": [["O", 0.14, 0.06, 0.94], ["Be", 0.18, 0.08, -1.77], ["O", -1.18, 0.85, -1.46], ["Be", -1.26, 0.89, 1.38], ["Be", 0.16, -1.56, 1.37], ["O", 0.16, -1.48, -1.47], ["Be", 1.56, 0.88, 1.34], ["O", 1.52, 0.86, -1.48], ["O", -2.53, 0.08, 0.77], ["O", -1.18, -2.26, 0.77], ["Be", -2.53, 0.07, -0.89], ["Be", -1.19, -2.26, -0.89], ["O", -1.19, 2.39, 0.77], ["O", 1.49, -2.26, 0.77], ["Be", -1.18, 2.41, -0.88], ["Be", 1.51, -2.25, -0.88]], "-1": [["Be", 1.17, -0.68, -0.46], ["Be", 0.0, 1.36, -0.46], ["Be", -1.18, -0.68, -0.46], ["O", 1.45, 0.84, -1.13], ["O", 1.39, -0.8, 1.24], ["O", 0.0, -1.68, -1.13], ["O", -1.46, 0.84, -1.13], ["O", 0.0, 1.6, 1.24], ["O", -1.39, -0.8, 1.24], ["Be", 0.0, -1.55, 1.7], ["Be", 1.34, 0.78, 1.7], ["Be", -1.34, 0.78, 1.71], ["Be", 1.36, 0.79, -2.72], ["Be", -1.37, 0.79, -2.72], ["Be", 0.0, -1.58, -2.72], ["Be", 2.71, 1.57, -0.53]]}}}, "notes": {"on all the methods": ["Charges from +1 to −1 were calculated, in a supercell of 104 atoms whose images lie 9.7 Å apart. There, at one mean-value k-point, away from Γ, VASP relaxed 34 defect structures with PBEsol, and then, with r²SCAN, the best at each charge that the defect held. A relaxation stops, often at its first step in the second functional, once it is predicted to gain under 4 meV more in the first or 8 meV in the second (16 after its first step), and that gain is counted. One that runs out of steps may have up to 50 meV left. The size correction (after Kumagai and Oba) uses a static permittivity of 6.7 to 7.5 by axis. Of the structures in PBEsol, 20 began from random places, at charges of +1, 0 and −1. Where PBEsol left other forms near the best there, the lowest few were relaxed in r²SCAN too. Last, two in PBEsol began from the best structure of a nearby charge. That stage, with its finds carried to nearby charges, lowered the first supercell's own state by 0.43 eV at +1.", "Only the nearest neighbours are listed, so longer bonds may be left out.", "Every value leaves out spin–orbit coupling, which in r²SCAN hardly changes the host's gap.", "The host was relaxed with its symmetry kept. On a coarser k-mesh that both codes took, VASP's gap with the supercell's PAW files differs from our DFT code's in HSE06 by +0.000 eV (+0.0%), and in DD-RSH-CAM by −0.006 eV (−0.1%).", "DD-RSH-CAM's share of exact exchange comes from the electronic permittivity in r²SCAN, and wasn't made self-consistent. Fitted to the screening in the random-phase approximation on r²SCAN's bands, its inverse range is 1.55 Å⁻¹.", "The search can still miss a lower structure. In 91 settled defects of a random sample, twelve further random starting structures at each charge that they held lowered the least energy at some Fermi level by over 0.1 eV in 11, in r²SCAN's first supercell. The median of those falls was 0.4 eV (17% of the gap), and the largest 1.9 eV. Counting unstable charges too, 27 of 424 states fell by over 0.1 eV. This record's values include no such further random structures.", "At a charge of +1, the stage with random starts replaced the search's earlier state, for a gain of under 0.5 eV. That earlier state didn't go on to any larger supercell or hybrid, where it could be the lower. ", "To scale any error here, 0.1 eV is 1% of this crystal's gap in HSE06. The tests and other runs of ours that the methods' notes cite mostly used earlier builds of the programs."], "on r²SCAN": ["Aligned by the mean electrostatic potential, HSE06's valence-band top lies 0.89 eV below r²SCAN's, and its conduction-band bottom 0.10 eV above r²SCAN's, whose gap is 8.57 eV with the supercell's settings. Unless it is said below, a deep level stays put while those edges move, so its depth changes by that edge's shift.", "With r²SCAN, VASP also relaxed the states that are stable or nearly so in a larger supercell, of 224 atoms whose images lie 12.5 Å apart, and corrected them likewise. That changed their energies by −0.01 eV at +1, −0.01 eV at 0 and −0.03 eV at −1. The results include those changes, while the structures are the first cell's. Any other charge takes the change of the nearest one that was repeated. Counting from the valence-band top, the first cell alone gave (+1/−1) at 5.55 eV.", "The level (+1/−1) takes more than one electron at once (negative U), and there the charge 0 lies 0.61 eV higher.", "At a charge of +1, it has 1 O at 0.96 Å, and one Be atom has moved 0.9 Å away from it. At a charge of −1, it has 3 Be at 1.43 Å.", "H₂ is taken as no richer than at 1000 K and 1 bar, and all else is at 0 K. With the Fermi level less than 1.29 eV above the valence-band top its energy is below zero, so it would form until it had pushed the Fermi level back.", "HSE06 often makes so wide a gap too narrow, by a few tenths of an eV or, in the widest, by over 2 eV, so levels may lie further from one edge or both than is given, and one just inside the true gap may be missed. The edges' error also passes into the formation energies of charged states, and of those with a shallow or localised carrier.", "The chemical potentials rest on energies at 0 K in r²SCAN, by our DFT code, of the elements, the host and any competing phases, each relaxed within its symmetry and searched for lower magnetic states in small cells. Those phases were picked from lists of known and predicted crystals by earlier calculations and learned potentials' estimates, so one may have been missed. Unmeasured cells that seem to be only the host with a little of the guest weren't counted."], "on HSE06": ["Our DFT code then relaxed the perfect cell and three of the defect's structures in HSE06, on the same lattice. The perfect cell's atoms hardly moved. The valence-band top and the gap of 9.56 eV are HSE06's by our DFT code for the crystal's own cell, whose atoms were relaxed likewise, but on a k-mesh and with its symmetry kept. That hardly changed the gap.", "At each structure's end our DFT code searched for a lower electronic state, with the net spin free. The atoms were held in that search, so it can miss a state that is lower only once they have moved. For the states that count it found none more than 0.03 eV lower.", "With r²SCAN, VASP also relaxed the states that are stable or nearly so in a larger supercell, of 224 atoms whose images lie 12.5 Å apart, and corrected them likewise. That changed their energies by −0.01 eV at +1, −0.01 eV at 0 and −0.03 eV at −1. HSE06 wasn't run in that cell, and its energies at those charges are given the same changes. Any other charge takes the change of the nearest one that was repeated.", "As the Fermi level rises through the gap, the defect's charge goes from +1 to −1. (+1/−1) lies 5.50 eV above the valence-band top and 4.06 eV below the conduction-band bottom. It takes more than one electron at once (negative U), and there the charge 0 lies 0.74 eV higher.", "Counting from the valence-band top, the study from r²SCAN's energies, in the same gap, has (+1/−1) at 5.54 eV.", "At a charge of +1, it has 1 O at 0.96 Å, and one Be atom has moved 0.9 Å away from it. At a charge of −1, it has 3 Be at 1.43 Å.", "The defect's own relaxation in HSE06 gained 0.01 eV at +1, 0.00 eV at 0 and 0.01 eV at −1.", "From H₂ gas at 1000 K and 1 bar, whatever else that would form, H⁺ costs −1.33 eV with the Fermi level at the valence-band top.", "HSE06 often makes so wide a gap too narrow, by a few tenths of an eV or, in the widest, by over 2 eV, so levels may lie further from one edge or both than is given, and one just inside the true gap may be missed."], "on DD-RSH-CAM": ["Our DFT code then relaxed the perfect cell and three of the defect's structures in DD-RSH-CAM, on the same lattice. The perfect cell's atoms hardly moved. The valence-band top and the gap of 11.66 eV are DD-RSH-CAM's by our DFT code for the crystal's own cell, whose atoms were relaxed likewise, but on a k-mesh and with its symmetry kept. That narrowed the gap by 0.01 eV. DD-RSH-CAM's share of exact exchange falls from 100% at short range to 34% at long range, which is the inverse of the crystal's electronic permittivity, and is half way between at 0.3 Å.", "At each structure's end our DFT code searched for a lower electronic state, with the net spin free. The atoms were held in that search, so it can miss a state that is lower only once they have moved. For the states that count it found none more than 0.03 eV lower.", "With r²SCAN, VASP also relaxed the states that are stable or nearly so in a larger supercell, of 224 atoms whose images lie 12.5 Å apart, and corrected them likewise. That changed their energies by −0.01 eV at +1, −0.01 eV at 0 and −0.03 eV at −1. DD-RSH-CAM wasn't run in that cell, and its energies at those charges are given the same changes. Any other charge takes the change of the nearest one that was repeated.", "As the Fermi level rises through the gap, the defect's charge goes from +1 to −1. (+1/−1) lies 7.02 eV above the valence-band top and 4.64 eV below the conduction-band bottom. It takes more than one electron at once (negative U), and there the charge 0 lies 0.87 eV higher.", "Counting from the valence-band top, the study from r²SCAN's energies, in HSE06's gap of 9.6 eV, has (+1/−1) at 5.54 eV. That puts (+1/−1) 4.03 eV below HSE06's conduction-band bottom.", "At a charge of +1, it has 1 O at 0.94 Å, and one Be atom has moved 0.9 Å away from it. At a charge of −1, it has 3 Be at 1.43 Å.", "The defect's own relaxation in DD-RSH-CAM gained 0.03 eV at +1, 0.01 eV at 0 and 0.01 eV at −1.", "From H₂ gas at 1000 K and 1 bar, whatever else that would form, H⁺ costs −2.95 eV with the Fermi level at the valence-band top.", "In our tests on oxides of Zn, Cd or main-group metals, DD-RSH-CAM's gap was usually wider than the measured one, in nine of them by 0.7 eV on average. So this gap may be too wide, and levels may lie nearer one edge or both than is given."]}, "run_times": ["HSE06 single point, with a search for lower states, in our DFT code (104 atoms): 123 s on 8 vCPUs (AMD EPYC).", "HSE06 relaxation, with a search for lower states, in our DFT code, 4 runs (104 to 105 atoms): 90 to 454 s each on 8 vCPUs (AMD EPYC, Intel Xeon).", "HSE06 band edges of the host in our DFT code, 2 runs (4 atoms): 5 to 6 s each on 16 vCPUs (AMD EPYC).", "HSE06 relaxation of the host's own cell in our DFT code (4 atoms): 7 s on 8 vCPUs (AMD EPYC).", "DD-RSH-CAM single point, with a search for lower states, in our DFT code (104 atoms): 230 s on 8 vCPUs (AMD EPYC).", "DD-RSH-CAM relaxation, with a search for lower states, in our DFT code, 4 runs (104 to 105 atoms): 180 to 1,028 s each on 8 vCPUs (Intel Xeon).", "DD-RSH-CAM band edges of the host in our DFT code (4 atoms): 6 s on 16 vCPUs (AMD EPYC).", "DD-RSH-CAM relaxation of the host's own cell in our DFT code (4 atoms): 14 s on 8 vCPUs (AMD EPYC).", "DD-RSH-CAM band edges of the host in our DFT code (4 atoms): 28 s on 8 vCPUs (Intel Xeon).", "HSE06 single point of a reference in our DFT code (2 atoms): 5 s on 8 vCPUs (AMD EPYC).", "DD-RSH-CAM single point of a reference in our DFT code (2 atoms): 11 s on 8 vCPUs (AMD EPYC).", "r²SCAN single point, with a search for lower states, in our DFT code, 3 runs (104 to 105 atoms): 50 to 127 s each on 8 vCPUs (AMD EPYC, Intel Xeon).", "r²SCAN single point of a reference in our DFT code (2 atoms): 4 s on 8 vCPUs (AMD EPYC).", "G₀W₀ of the host in our DFT code (4 atoms): 12 s on 16 vCPUs (Intel Xeon).", "G₀W₀ of a doped supercell in our DFT code, 2 runs (105 atoms): 94 to 170 s each on 16 vCPUs (Intel Xeon)."]}